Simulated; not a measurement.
{"formula": "MgNiIn4", "space_group": "Cmcm", "property": "orbital make-up of the electronic states", "method": {"name": "r²SCAN, with Löwdin's projections of the states", "program": "our DFT code", "known_error": "In our tests on 61 crystals, our DFT code and VASP agreed within 0.05 eV on a centre and 1 point on a share nine times in ten, but another choice of orbitals often changes a share by 10 to 60% of itself, and typically moves a centre by 0.1 eV, or by 0.3 for an early metal's d and 0.7 for a metal's p."}, "notes": ["Our DFT code projects the states on free atoms' orbitals, made orthogonal by Löwdin's method, and our own script averages over energy, so counts and shares are approximate.", "A shell's centre is the mean energy of the middle 80% of its filled states, over all its element's atoms, and its marks are the means around their 10% and 90% points. Its count includes its share of the bonds, so a formally empty shell has one too.", "Energies are from the Fermi level, and states are counted down to −12 eV, or −17 for In 5s and In 5p. A shell may have gaps between its marks, so its centre is a mean and needn't be a level. Weight in a distant band can pull a mark far out, and the centre too.", "Densities of states are of both spins, and are converged to about 5%, except beside narrow peaks and in dips. Those at the Fermi level are averaged over about 0.1 eV, so beside a steep edge they take in its tail.", "The rest of the states lies in shells that aren't named, such as most elements' outer s, or in no orbital, as between the atoms. Most metals' empty p shells aren't projected on, so their neighbours' counts and shares take in part of that weight.", "These states are calculated without spin–orbit coupling, which would split In 5p."], "caution": "The crystal's structure or ground state is in some doubt; see the notes after the results.", "structure": {"cell": {"a": 4.194, "b": 15.53, "c": 7.923}, "sites": [["Mg", "4c", 0, 0.3623, 0.25], ["Ni", "4c", 0, 0.7386, 0.25], ["In", "4a", 0, 0, 0], ["In", "4c", 0, 0.5667, 0.25], ["In", "8f", 0, 0.1869, 0.0519]], "relaxed_in": "r²SCAN", "starting_structure": "a guess, made by putting other elements into another crystal's structure, and relaxing or resizing it with learned potentials"}, "values": {"filled_shells": {"Ni 3d": {"electrons_per_atom": 9.0, "centre_eV": -1.82, "lower_mark_eV": -2.8, "upper_mark_eV": -1.1}, "In 5s": {"electrons_per_atom": 1.2, "centre_eV": -5.67, "lower_mark_eV": -9.2, "upper_mark_eV": -1.8}, "In 5p": {"electrons_per_atom": 2.2, "centre_eV": -3.52, "lower_mark_eV": -7.8, "upper_mark_eV": -0.7}}, "states_at_the_fermi_level_per_eV_per_atom": 0.34, "mean_states_per_eV_per_atom_in_ranges_from_the_fermi_level": {"−1.5 to 0 eV": 0.53, "−0.3 to 0 eV": 0.35, "0 to 0.3 eV": 0.3, "0 to 1.5 eV": 0.37}, "shares_at_the_fermi_level_percent": {"In 5p": 59, "Ni 3d": 16, "In 5s": 14, "the rest": 10}, "states_at_the_fermi_level_per_eV_per_atom_of_its_element": {"Ni 3d": 0.34, "In 5s": 0.073, "In 5p": 0.3}}, "ground_state": {"method": "r²SCAN", "program": "our DFT code", "energy_above_hull_meV_per_atom": 46, "magnetic_order": "none"}, "notes_on_the_results": {"notes": ["Within 1.5 eV of the Fermi level the density of states, per eV and atom and averaged over about 0.1 eV, is highest (1.02) at the lower end of that range. Within 1.5 eV of the Fermi level it is lowest (0.26) at +0.30 eV.", "The remaining notes are on the crystal's structure and ground state.", "Another structure of this formula, one from Alexandria in space group I4/mcm, lies 11 meV per atom below the crystal."]}, "run_times": {"this_property": ["Our DFT code, r²SCAN single point with density of states (12 atoms, 405 k-points, 2,304-point k-mesh for the density of states): 1.8 min on 16 vCPUs (Intel Xeon)."]}}